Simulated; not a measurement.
{"formula": "Fe3Sb2O4Br4", "space_group": "Cmce", "property": "altermagnetism and spin splitting", "method": {"name": "r²SCAN+U+rVV10 (U = 2.5 eV on Fe)", "program": "dft", "known_error": "Its classing of a given order agreed with a second analysis for all 137 antiferromagnets in our tests, and r²SCAN overstated the largest splitting by 40% in the one metal that we set against photoemission (Yang et al., arXiv:2405.12575)."}, "notes": ["These values belong to the calculated collinear order, which may well not be the real one, and another order would have others.", "The remaining notes are on the crystal's structure and ground state.", "In our tests on oxides, the gap in r²SCAN with a U missed measured ones by 0.5 eV on average, and was about as often too wide as too narrow.", "r²SCAN+U+rVV10 can choose the wrong magnetic order, or give one to a crystal that really has none."], "caution": "Some of these results are doubtful; see the notes after them.", "structure": {"cell": {"a": 6.302, "b": 12.322, "c": 14.526}, "sites": [["Fe", "4a", 0, 0, 0], ["Fe", "8e", 0.25, 0.012, 0.25], ["Sb", "8f", 0, 0.1144, 0.4458], ["O", "8d", 0.3052, 0, 0], ["O", "8f", 0, 0.0417, 0.3262], ["Br", "8f", 0, 0.1255, 0.8395], ["Br", "8f", 0, 0.1669, 0.122]], "relaxed_in": "r²SCAN+U+rVV10 (U = 2.5 eV on Fe)", "starting_structure": "a measured one from the Crystallography Open Database"}, "values": {"is_altermagnet": true, "largest_spin_moment_within_a_sphere_μB": 3.3, "wave_type": "d", "mean_splitting_in_the_top_1_eV_of_filled_states_eV": 0.008, "mean_splitting_in_the_bottom_1_eV_of_empty_states_eV": 0.001, "largest_splitting_in_those_filled_states_eV": 0.096, "is_clearly_below_other_sorts_of_order": false, "best_other_order_less_best_altermagnet_meV_per_magnetic_atom": 0.2}, "ground_state": {"method": "r²SCAN+U+rVV10", "program": "dft", "energy_above_hull_meV_per_atom": 0, "magnetic_order": "antiferromagnetic"}, "notes_on_the_results": {"notes": ["In the calculated order, spins are opposed in all of the Fe2–Fe2 pairs at 3.15 Å and in half of the Fe1–Fe2 pairs at 3.96 Å. An element's sites are numbered as they come in the structure. The real crystal's pattern can be another.", "It is an altermagnet, of d-wave type. No translation or inversion takes one spin's atoms to the other's, but a glide reflection does. So the two spins' bands are split, with a sign that changes across two surfaces through Γ. Of the orders that were searched, the best that isn't an altermagnet lies within 0.5 meV per Fe of it, which is too close to rank. That compares the best order of each sort on the structure and k-points of the search's rougher runs, and so leaves out what each gains by relaxing. An order that alternates from cell to cell is no altermagnet. For each of the 5 distinct ways to double the cell, the one that is most like this order was also run, with no atom moved from this order's own relaxed structure. The lowest of those, which alternates across the (001) planes, lies within 0.5 meV per Fe of it, which is too close to rank. The energy that is given for the best other order counts the lowest of the doubled cells too.", "The splittings leave out spin–orbit coupling, and are between each band and the same band of the other spin at its k-point. A mean splitting is over a mesh of 251 k-points that is skewed to keep off the planes where symmetry allows no splitting. The largest splitting found in the top 1 eV of the filled states is 0.096 eV, between −1.01 and −0.91 eV from the valence top, at a point near k = (0.04, 0.38, 0.18). Bands are paired in order of energy, which understates a splitting where they cross. Here k is in the reciprocal axes of the conventional cell."]}, "run_times": {"this_property": ["r²SCAN+U+rVV10 single point with band energies (26 atoms, 80 k-points, bands at 125 k-points, spin-polarised): 3.1 min on 16 vCPUs (AMD EPYC).", "r²SCAN+U+rVV10 single point, 6 runs (spin-polarised): from 48 s (26 atoms, 72 k-points) to 3.0 min (52 atoms, 36 k-points) on 16 vCPUs (AMD EPYC), summing to 15 min.", "Together these used 4.8 vCPU-hours."]}}